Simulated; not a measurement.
{"formula": "Pr3Cu3Sb4", "space_group": "I-43d", "property": "orbital make-up of the electronic states", "method": {"name": "r²SCAN, with Löwdin's projections of the states", "program": "our DFT code", "known_error": "In our tests on 61 crystals, our DFT code and VASP agreed within 0.05 eV on a centre and 1 point on a share nine times in ten, but another choice of orbitals often changes a share by 10 to 60% of itself, and typically moves a centre by 0.1 eV, or by 0.3 for an early metal's d and 0.7 for a metal's p."}, "notes": ["Our DFT code projects the states on free atoms' orbitals, made orthogonal by Löwdin's method, and our own script averages over energy, so counts and shares are approximate.", "A shell's centre is the mean energy of the middle 80% of its filled states, over all its element's atoms, and its marks are the means around their 10% and 90% points. Its count includes its share of the bonds, so a formally empty shell has one too.", "Energies are from the valence-band top, and states are counted down to −12 eV, or −17 for Pr 5d, Sb 5s and Sb 5p. A shell may have gaps between its marks, so its centre is a mean and needn't be a level. Weight in a distant band can pull a mark far out, and the centre too.", "The shares of the highest filled and the lowest empty state are means over any states that are degenerate with them. Those within 0.3 eV can differ, since a flatter band nearby can outweigh that state.", "The rest of the states lies in shells that aren't named, such as most elements' outer s, or in no orbital, as between the atoms. Most metals' empty p shells aren't projected on, so their neighbours' counts and shares take in part of that weight.", "The d shell of Pr is wide enough to take in part of the neighbours' states, so its weight in the filled states can be too high.", "These states are calculated without spin–orbit coupling, which would split Sb 5p.", "The remaining notes are on the crystal's structure and ground state.", "Pr is calculated as trivalent, with its 4f electrons held in the core, so their moment and levels are left out. Its PAW file is pslibrary's, regenerated with an added f projector that was set by agreement with VASP.", "The ground state's values with spin–orbit coupling are our DFT code's without it, plus the changes that VASP finds in r²SCAN, since our DFT code can't add it with our PAW files that hold 4f electrons in the core."], "caution": "The crystal's structure or ground state is in some doubt; see the notes after the results.", "values": {"filled_shells": {"Pr 5d": {"electrons_per_atom": 2.3, "centre_eV": -2.59, "lower_mark_eV": null, "upper_mark_eV": -0.7}, "Cu 3d": {"electrons_per_atom": 9.7, "centre_eV": -3.31, "lower_mark_eV": -4.0, "upper_mark_eV": -2.3}, "Sb 5s": {"electrons_per_atom": 1.6, "centre_eV": -9.37, "lower_mark_eV": -10.2, "upper_mark_eV": -5.6}, "Sb 5p": {"electrons_per_atom": 3.8, "centre_eV": -2.58, "lower_mark_eV": -4.8, "upper_mark_eV": -0.7}}, "shares_within_0.3_eV_of_the_valence_band_top_percent": {"Sb 5p": 63, "Pr 5d": 24, "Cu 3d": 6, "Sb 5s": 1, "the rest": 6}, "shares_within_0.3_eV_of_the_conduction_band_bottom_percent": {"Pr 5d": 60, "Sb 5p": 18, "Cu 3d": 8, "the rest": 13}, "shares_of_the_highest_filled_state_percent": {"Sb 5p": 62, "Pr 5d": 27, "Cu 3d": 4, "Sb 5s": 1, "the rest": 6}, "shares_of_the_lowest_empty_state_percent": {"Pr 5d": 62, "Sb 5p": 14, "Cu 3d": 10, "the rest": 13}}, "structure": {"cell": {"a": 9.803}, "sites": [["Pr", "12a", 0.375, 0, 0.25], ["Cu", "12b", 0.875, 0, 0.25], ["Sb", "16c", 0.0783, 0.0783, 0.0783]], "relaxed_in": "r²SCAN", "starting_structure": "a calculated one from the Materials Project"}, "ground_state": {"method": "r²SCAN", "program": "our DFT code", "energy_above_hull_meV_per_atom": 4, "magnetic_order_without_4f_moments": "none"}, "notes_on_the_results": {"notes": ["Part of Pr 5d lies far down, among the s bands, which pull its lower mark down to −7.3 eV, so that isn't given as a value.", "The remaining notes are on the crystal's structure and ground state.", "The ground state's band edges weren't searched for again with spin–orbit coupling, so its gap with that may be too wide.", "Without spin–orbit coupling, a narrow gap in r²SCAN of a compound of Sb, Te, Hg or Tl can be too wide as well as too narrow."]}, "run_times": {"this_property": ["Our DFT code, r²SCAN single point with density of states (20 atoms, 5×5×5 k-mesh, 8×8×8 k-mesh for the density of states): 72 s on 16 vCPUs (AMD EPYC)."]}}